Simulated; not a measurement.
{"formula": "LaBiO4", "space_group": "C2/c", "property": "electronic permittivity and Born charges", "method": {"name": "HSE06 perturbation theory, with the ions held, on the structure from r²SCAN", "program": "dft", "known_error": "In our tests of HSE06 on 19 crystals without moments, the electronic permittivity was typically 2% from the measured one, and at worst 35% too low."}, "notes": ["The indices and the reflectance, at normal incidence, hold well below the gap and above the vibrations, and the polarisability is by Clausius and Mossotti's relation. A single permittivity is a mean over directions, and the single index and the reflectance follow from the mean electronic permittivity. The principal indices are listed lowest first, and the birefringence is their spread.", "Tensors have x along a and y in the plane of a and b, and a Born tensor is that of the atom at its site's listed position, with a row for each direction of the field. An element's sites are numbered in the structure's order.", "The structure's stability wasn't tested in HSE06.", "The values leave out spin–orbit coupling.", "The remaining notes are on the crystal's structure and ground state.", "The gap in r²SCAN is typically 20 to 30% too narrow, by our tests."], "caution": "Some of these results are doubtful; see the notes after them.", "values": {"electronic_permittivity": 4.61, "refractive_index": 2.15, "principal_refractive_indices": [2.074, 2.128, 2.234], "birefringence": 0.16, "reflectance_below_the_gap": 0.133, "electronic_polarisability_Å3_per_formula_unit": 11.6, "electronic_permittivity_tensor": [[4.73, 0, -0.33], [0, 4.53, 0], [-0.33, 0, 4.56]], "born_charges_e": [{"site": "La", "mean": 4.37, "tensor": [[4.71, 0, 0.27], [0, 4.0, 0], [0.68, 0, 4.38]]}, {"site": "Bi", "mean": 4.68, "tensor": [[4.8, 0, -0.7], [0, 4.85, 0], [-1.21, 0, 4.38]]}, {"site": "O1", "mean": -2.24, "tensor": [[-2.72, 0.29, 0.21], [0.49, -2.3, -0.61], [0.1, -0.42, -1.7]]}, {"site": "O2", "mean": -2.28, "tensor": [[-2.04, 0.21, 0.01], [0.23, -2.12, -0.05], [0.16, -0.2, -2.68]]}]}, "structure": {"cell": {"a": 7.433, "b": 11.575, "c": 5.333, "beta": 128.98}, "sites": [["La", "4e", 0, 0.139, 0.25], ["Bi", "4e", 0, 0.5952, 0.25], ["O", "8f", 0.159, 0.2882, 0.6624], ["O", "8f", 0.2306, 0.4706, 0.2215]], "relaxed_in": "r²SCAN", "starting_structure": "a calculated one from the Open Quantum Materials Database"}, "ground_state": {"method": "r²SCAN", "program": "dft", "energy_above_hull_meV_per_atom": 18, "magnetic_order": "none"}, "notes_on_the_results": {"notes": ["Where the gap without exact exchange is narrow or closed, as it is here, HSE06's electronic permittivity can be far off. In our test on PbS, as HSE06 relaxed it, it was 24% too low.", "The remaining notes are on the crystal's structure and ground state.", "The crystal lies 18 meV per atom above another structure of this formula, one from our own calculations in space group P2_1/c."]}, "run_times": {"this_property": ["HSE06 single point (12 atoms, 36 k-points): 10 s on 16 vCPUs (AMD EPYC).", "HSE06 DFPT permittivity and Born charges with their ground state (12 atoms, 36 k-points, 4×4×4 k-mesh for the field's response in a reduced basis, 12-point k-mesh for the exact exchange in that response): 18 min on 16 vCPUs (AMD EPYC).", "Together these used 4.7 vCPU-hours."]}}